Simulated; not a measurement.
{"formula": "CoB", "space_group": "Pnma", "property": "relaxed structure and ground state", "method": {"name": "PBEsol", "program": "dft", "in_general": "The crystal is relaxed with density functional theory in a plane-wave PAW code, using PBEsol, a GGA functional, with spin. DFT starts from a learned potential's guess (PET-MAD or PET-OMat) where that lies near the starting structure, and from the starting structure too where the guess goes far. A few collinear magnetic orders are tried wherever a moment survives, and the relaxation keeps the starting symmetry unless such an order lowers it. All this is at 0 K, for perfectly ordered crystals, without zero-point energy, spin–orbit coupling, a Hubbard U or long-range dispersion forces."}, "structure": {"cell": {"a": 5.079, "b": 3.05, "c": 3.882}, "sites": [["Co", "4c", 0.1767, 0.25, 0.1284], ["B", "4c", 0.0326, 0.25, 0.6262]], "relaxed_in": "PBEsol", "starting_structure": "a measured one from the Crystallography Open Database", "before_relaxation": {"space_group": "Pnma", "cell": {"a": 5.243, "b": 3.037, "c": 3.948}, "sites": [["Co", "4c", 0.18, 0.25, 0.125], ["B", "4c", 0.037, 0.25, 0.64]]}}, "values": {"volume_Å3_per_atom": 7.52, "density_g_per_cm3": 7.7, "formation_energy_eV_per_atom": -0.481, "band_gap_eV": 0.0, "magnetic_order": "none"}, "measured": ["Measured at an unlisted temperature: a = 5.243 Å, b = 3.037 Å and c = 3.948 Å (Wyckoff, Crystal Structures, volume 1, 1963; COD 9008945). The relaxed volume is 4.3% smaller. In the measured cell, the relaxed fractional coordinates put every atom within 0.06 Å of its measured place."], "notes_on_the_results": {"notes": ["Relaxed CoB: space group Pnma, 8 atoms in the primitive cell, 7.52 Å³ per atom, 7.70 g/cm³", "Neighbours: Co has 7 B at 2.06 to 2.12 Å and 8 Co (2 at 2.56, 4 at 2.58 and 2 at 2.71 Å). B has 2 B at 1.84 Å (112° apart) and 7 Co at 2.06 to 2.12 Å.", "Formation energy: −0.481 eV per atom, from ferromagnetic hcp Co (space group P6_3/mmc) and α-rhombohedral B (space group R-3m).", "Magnetism: no moments. No lower state came from starting with parallel or opposed spins.", "Band gap (PBEsol): none, as the valence and conduction bands overlap, by at least 0.17 eV. The density of states at the Fermi level, averaged over about 0.1 eV, is 0.10 per eV per atom."]}, "run_times": {"this_calculation": ["PBEsol single point, 10 runs (8 atoms): from 5 s (160 k-points, spin-polarised) to 12 s (540 k-points, spin-polarised, light settings) on 4 vCPUs (AMD EPYC), summing to 85 s.", "PBEsol single point, 2 runs (16 atoms, spin-polarised, light settings): 4 s (288 k-points) and 5 s (280 k-points) on 16 vCPUs (AMD EPYC).", "PBEsol relaxation (8 atoms, 600 k-points, 10 steps): 16 s on 4 vCPUs (AMD EPYC).", "PBEsol single point with band energies, 2 runs (8 atoms, 756 k-points): 7 s (bands at 22 k-points) and 11 s (bands at 550 k-points) on 4 vCPUs (AMD EPYC).", "PBEsol single point with band energies, 2 runs (8 atoms, 756 k-points): 6 s (bands at 935 k-points) and 9 s (bands at 934 k-points) on 16 vCPUs (AMD EPYC).", "Together these used 14 vCPU-minutes."]}}